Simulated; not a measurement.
{"formula": "CaZnFe(AsO4)2(O2)", "space_group": "P-1", "property": "electronic permittivity and Born charges", "method": {"name": "HSE06 perturbation theory, with the ions held, on the structure from r²SCAN+U (U = 2.5 eV on Fe), in its magnetic order", "program": "dft", "known_error": "In our tests of HSE06 on 15 magnetic insulators, beside four in which it gave no value or didn't finish, the electronic permittivity was typically 6% from the measured one, and no crystal's mean error was much over 10%, except in two compounds of Eu, whose values were 20 and 51% too high."}, "notes": ["The indices and the reflectance, at normal incidence, hold well below the gap and above the vibrations, and the polarisability is by Clausius and Mossotti's relation. A single permittivity is a mean over directions, and the single index and the reflectance follow from the mean electronic permittivity. The principal indices are listed lowest first, and the birefringence is their spread.", "Tensors have x along a and y in the plane of a and b, and a Born tensor is that of the atom at its site's listed position, with a row for each direction of the field. An element's sites are numbered in the structure's order.", "The structure's stability wasn't tested in HSE06.", "The remaining notes are on the crystal's structure and ground state.", "In our tests on oxides, the gap in r²SCAN with a U missed measured ones by 0.5 eV on average, and was about as often too wide as too narrow.", "r²SCAN+U can choose the wrong magnetic order, or give one to a crystal that really has none."], "caution": "Some of these results are doubtful; see the notes after them.", "structure": {"cell": {"a": 5.202, "b": 5.258, "c": 7.41, "alpha": 73.66, "beta": 73.82, "gamma": 76.55}, "sites": [["Ca", "1a", 0, 0, 0], ["Zn", "1g", 0, 0.5, 0.5], ["Fe", "1f", 0.5, 0, 0.5], ["As", "2i", 0.4374, 0.4203, 0.7889], ["O", "2i", 0.0841, 0.0845, 0.4536], ["O", "2i", 0.2214, 0.665, 0.2491], ["O", "2i", 0.277, 0.2735, 1.0037], ["O", "2i", 0.3375, 0.3105, 0.6211], ["O", "2i", 0.3474, 0.7618, 0.7443]], "relaxed_in": "r²SCAN+U (U = 2.5 eV on Fe)", "starting_structure": "a calculated one from the Alexandria database"}, "values": {"electronic_permittivity": 3.49, "refractive_index": 1.87, "principal_refractive_indices": [1.78, 1.841, 1.977], "birefringence": 0.198, "reflectance_below_the_gap": 0.092, "electronic_polarisability_Å3_per_formula_unit": 19.9, "electronic_permittivity_tensor": [[3.69, 0.22, -0.16], [0.22, 3.54, -0.13], [-0.16, -0.13, 3.23]], "born_charges_e": [{"site": "Ca", "mean": 2.59, "tensor": [[2.74, 0.04, 0.1], [0.07, 2.51, 0.01], [-0.42, -0.3, 2.52]]}, {"site": "Zn", "mean": 2.34, "tensor": [[2.66, 0.13, -0.36], [-0.23, 2.32, -0.12], [-0.07, -0.38, 2.05]]}, {"site": "Fe", "mean": 3.86, "tensor": [[3.72, 0.12, -0.13], [0.5, 4.45, -0.65], [-0.72, 0.27, 3.4]]}, {"site": "As", "mean": 3.7, "tensor": [[3.43, 0.41, 0.12], [0.47, 3.97, 0.24], [0.23, -0.26, 3.7]]}, {"site": "O1", "mean": -0.77, "tensor": [[-1.29, -0.01, -0.09], [-0.11, -0.73, -0.02], [0, -0.02, -0.29]]}, {"site": "O2", "mean": -1.69, "tensor": [[-2.13, 0.28, 0.25], [0.28, -1.3, 0.08], [0.09, 0.22, -1.63]]}, {"site": "O3", "mean": -1.6, "tensor": [[-1.56, -0.38, 0.22], [-0.36, -1.43, 0.12], [0.38, 0.34, -1.82]]}, {"site": "O4", "mean": -2.1, "tensor": [[-1.86, -0.34, -0.58], [-0.3, -2.49, -0.79], [-0.42, -0.62, -1.94]]}, {"site": "O5", "mean": -1.94, "tensor": [[-1.14, -0.1, 0.26], [-0.14, -2.66, 0.75], [0.31, 0.55, -2.02]]}]}, "ground_state": {"method": "r²SCAN+U", "program": "dft", "energy_above_hull_meV_per_atom": 88, "magnetic_order": "antiferromagnetic"}, "notes_on_the_results": {"notes": ["Where the gap without exact exchange is narrow or closed, as it is here, HSE06's electronic permittivity can be far off."]}, "run_times": {"this_property": ["HSE06 single point (30 atoms, 24 k-points, spin-polarised): 2.0 min on 16 vCPUs (Intel Xeon).", "HSE06 DFPT permittivity and Born charges with their ground state (30 atoms, 24 k-points, further k-points of its own for the field's response, spin-polarised): 14 min on 32 vCPUs (Intel Xeon).", "Together these used 8.2 vCPU-hours."]}}